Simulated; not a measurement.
{"formula": "MgNi3Ga2", "space_group": "P6/mmm", "property": "electric field gradients and quadrupole couplings", "method": {"name": "r²SCAN", "program": "our DFT code", "known_error": "In our tests on 74 crystals, 83 quadrupole couplings of various elements lay typically 10% from the measured ones, and within 25% four times in five, though small ones can be far off."}, "notes": ["The gradients are for atoms at rest. Vzz is the tensor's principal value of largest size. A coupling is the size of eQVzz/h, for the isotope's tabulated quadrupole moment Q (Stone, IAEA, INDC(NDS)-0833, 2021).", "The gradient at Ni is less sure than the known error says. In our repeats of gradients over 0.3 × 10²¹ V/m² that passed our other checks, our DFT code's and VASP's sizes differed by over a quarter at 17 of 48 sites of Ni and 12 of 44 of Ir, against 4% of all others."], "caution": "Some of these results are doubtful; see the notes after them.", "values": {"sites": {"Mg": {"Vzz_1e21_V_per_m2": 3.6, "asymmetry": 0.0, "isotope": "25Mg", "quadrupole_coupling_size_MHz": 17.3, "highest_NQR_line_MHz": 5.2}, "Ni": {"Vzz_1e21_V_per_m2": -2.18, "asymmetry": 0.9, "isotope": "61Ni", "quadrupole_coupling_size_MHz": 8.56, "highest_NQR_line_MHz": 4.82}, "Ga": {"Vzz_1e21_V_per_m2": -11.0, "asymmetry": 0.0, "Vzz_axis": "along c", "isotope": "69Ga", "quadrupole_coupling_size_MHz": 45.4, "highest_NQR_line_MHz": 22.7}}}, "structure": {"cell": {"a": 5.07, "c": 3.858}, "sites": [["Mg", "1a", 0, 0, 0], ["Ni", "3f", 0.5, 0, 0], ["Ga", "2d", "1/3", "2/3", 0.5]], "relaxed_in": "r²SCAN", "starting_structure": "a calculated one from the Alexandria database"}, "ground_state": {"method": "r²SCAN", "program": "our DFT code", "energy_above_hull_meV_per_atom": 47, "magnetic_order": "none"}, "notes_on_the_results": {"notes": ["By Löwdin's projections, Ga's p orbital along the axis of Vzz holds 0.98 electrons, and the two across it 0.80 each on average. These counts move charge from anions to cations, so they compare only between sites with like neighbours, and to about 0.03 electron. In our tests an imbalance of under 0.2 electron followed the gradient poorly.", "At Mg and Ni, a coarser mesh of k-points may change the gradient by up to a quarter, or by 0.04 × 10²¹ V/m² where it is small.", "Where the asymmetry is near 1, Vzz's sign and axis say little.", "The remaining notes are on the crystal's structure and ground state.", "Another structure of this formula, one from Alexandria in space group P6_3/mmc, lies 40 meV per atom below the crystal."]}, "run_times": {"this_property": ["Our DFT code, r²SCAN single point with electric field gradients, 2 runs (6 atoms): 24 s (2,873 k-points) and 37 s (5,376 k-points) on 4 vCPUs (Intel Xeon).", "Our DFT code, r²SCAN single point (6 atoms, 1,300 k-points): 24 s on 4 vCPUs (Intel Xeon).", "Together these used 5.7 vCPU-minutes."]}}